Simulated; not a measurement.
{"formula": "Sr2RhCu", "space_group": "Amm2", "property": "orbital make-up of the electronic states", "method": {"name": "r²SCAN, with Löwdin's projections of the states", "program": "our DFT code", "known_error": "In our tests on 61 crystals, our DFT code and VASP agreed within 0.05 eV on a centre and 1 point on a share nine times in ten, but another choice of orbitals often changes a share by 10 to 60% of itself, and typically moves a centre by 0.1 eV, or by 0.3 for an early metal's d and 0.7 for a metal's p."}, "notes": ["Our DFT code projects the states on free atoms' orbitals, made orthogonal by Löwdin's method, and our own script averages over energy, so counts and shares are approximate.", "A shell's centre is the mean energy of the middle 80% of its filled states, over all its element's atoms, and its marks are the means around their 10% and 90% points. Its count includes its share of the bonds, so a formally empty shell has one too.", "Energies are from the Fermi level, and states are counted down to −12 eV. A shell may have gaps between its marks, so its centre is a mean and needn't be a level. Weight in a distant band can pull a mark far out, and the centre too.", "Densities of states are of both spins, and are converged to about 5%, except beside narrow peaks and in dips. Those at the Fermi level are averaged over about 0.1 eV, so beside a steep edge they take in its tail.", "The rest of the states lies in shells that aren't named, such as most elements' outer s, or in no orbital, as between the atoms. Most metals' empty p shells aren't projected on, so their neighbours' counts and shares take in part of that weight.", "The empty d shell of Sr is projected on for the shares, and not for the counts.", "The d shell of Sr is wide enough to take in part of the neighbours' states, so its weight at the Fermi level can be too high."], "caution": "The crystal's structure or ground state is in some doubt; see the notes after the results.", "values": {"filled_shells": {"Rh 4d": {"electrons_per_atom": 9.0, "centre_eV": -1.55, "lower_mark_eV": -3.1, "upper_mark_eV": -0.8}, "Cu 3d": {"electrons_per_atom": 9.8, "centre_eV": -2.85, "lower_mark_eV": -3.3, "upper_mark_eV": -1.7}}, "states_at_the_fermi_level_per_eV_per_atom": 0.37, "mean_states_per_eV_per_atom_in_ranges_from_the_fermi_level": {"−1.5 to 0 eV": 1.12, "−0.3 to 0 eV": 0.58, "0 to 0.3 eV": 0.28, "0 to 1.5 eV": 0.53}, "shares_at_the_fermi_level_percent": {"Sr 4d": 38, "Rh 4d": 27, "Cu 3d": 7, "the rest": 28}, "states_at_the_fermi_level_per_eV_per_atom_of_its_element": {"Sr 4d": 0.28, "Rh 4d": 0.39, "Cu 3d": 0.11}}, "structure": {"cell": {"a": 4.356, "b": 4.463, "c": 11.028}, "sites": [["Sr", "2a", 0, 0, 0], ["Sr", "2b", 0.5, 0, 0.2814], ["Rh", "2a", 0, 0, 0.6912], ["Cu", "2b", 0.5, 0, 0.5888]], "relaxed_in": "r²SCAN", "starting_structure": "a calculated one from the Alexandria database"}, "ground_state": {"method": "r²SCAN", "program": "our DFT code", "energy_above_hull_meV_per_atom": 38, "magnetic_order": "none"}, "notes_on_the_results": {"notes": ["Within 1.5 eV of the Fermi level the density of states, per eV and atom and averaged over about 0.1 eV, is highest (2.71) at the lower end of that range. Within 1.5 eV of the Fermi level it is lowest (0.25) at +0.10 eV.", "The remaining notes are on the crystal's structure and ground state.", "The crystal lies 38 meV per atom above another structure of this formula, one from OQMD in space group R3m."]}, "run_times": {"this_property": ["Our DFT code, r²SCAN single point with density of states, 2 runs (4 atoms, 648 k-points, 3,840-point k-mesh for the density of states): 25 to 55 s each on 16 vCPUs.", "Of these, the runs added for the analysis of the shells (methods run: r²SCAN) used 15 vCPU-minutes.", "Of these, the runs added for the analysis of the Fermi level (methods run: r²SCAN) used 6.7 vCPU-minutes.", "A calculation may also rest on runs that weren't added for it."]}}